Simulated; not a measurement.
{"formula": "Ti5VSb2", "space_group": "P-4m2", "property": "plasma frequency and Fermi velocity", "method": {"name": "r²SCAN", "program": "The DFT code and BoltzTraP2 26.3.1", "known_error": "In our tests on 28 metals, its plasma frequencies missed the measured ones by 13% in the median and were mostly too high, most of all in the magnets Fe and FeSn, at 1.7 and 2.6 times the measured."}, "notes": ["BoltzTraP2 interpolated the bands from 195 irreducible k-points. The sums over the Fermi surface are at 300 K, without spin–orbit coupling. The plasma frequency is Drude's, unscreened. All electrons are taken to have one mean free path λ, which isn't calculated. Correlations that make electrons heavier are left out.", "These are the figures of the magnetic order that is given, and can change much with that order.", "The remaining notes are on the crystal's structure and ground state.", "r²SCAN can give a metal moments that are too large, or that the real one lacks, and can choose the wrong order."], "values": {"plasma_frequency_eV": 2.4, "rms_fermi_velocity_1e5_m_per_s": 1.9, "resistivity_times_mean_free_path_1e-16_ohm_m2": 17.4, "lowest_plasma_frequency_eV": 2.37, "highest_plasma_frequency_eV": 2.41, "resistivity_times_mean_free_path_along_best_axis_1e-16_ohm_m2": 16.8, "resistivity_times_mean_free_path_along_worst_axis_1e-16_ohm_m2": 17.7}, "structure": {"cell": {"a": 5.15, "c": 5.22}, "sites": [["Ti", "1a", 0, 0, 0], ["Ti", "4k", 0.248, 0.5, 0.2492], ["V", "1d", 0, 0, 0.5], ["Sb", "2g", 0, 0.5, 0.7495]], "relaxed_in": "r²SCAN", "starting_structure": "a calculated one from the Open Quantum Materials Database"}, "ground_state": {"method": "r²SCAN", "program": "dft", "energy_above_hull_meV_per_atom": 26, "magnetic_order": "antiferromagnetic"}, "notes_on_the_results": {"notes": ["The plasma frequency is 2.41 eV in the ab plane and 2.37 along c, with a root mean square of 2.40. On their own k-mesh, these sums have 1.05 states per eV and atom at the Fermi level.", "The resistivity times λ is 17.7 × 10⁻¹⁶ Ω m² in the ab plane and 16.8 along c, with a harmonic mean of 17.4."]}, "run_times": {"this_property": ["r²SCAN single point with band energies, 5 runs (16 atoms, 300 k-points, spin-polarised): from 41 s (bands at 42 k-points) to 3.9 min (bands at 320 k-points) on 16 vCPUs, summing to 9.3 min.", "BoltzTraP2, band interpolation and Boltzmann transport, 3 runs (16 atoms, 26 bands): from 6 s (42 irreducible k-points) to 8 s (195 irreducible k-points) on 4 vCPUs (AMD EPYC), summing to 20 s.", "Together these used 2.5 vCPU-hours."]}}